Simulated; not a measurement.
{"formula": "RbSm(CO3)2", "space_group": "C2/c", "property": "surface energy and band edges", "of": {"face": "(1 1 -1)", "termination": "SmCO3, with O at 0.40 Å beneath it as cut"}, "method": {"name": "r²SCAN on a slab, with HSE06 for the band edges that are marked so", "program": "our DFT code", "known_error": "In our tests on ten faces, ionisation energies were on average 0.4 eV off in HSE06 and 0.8 in r²SCAN, and up to 1.1 and 1.7 too low (MgO), and seven faces' affinities 0.3 and 0.4 eV off on average, and up to 0.9 and 1.2; the surface energy is untested."}, "notes": ["The band edges are the crystal's own, and leave out the face's states in the gap.", "The cut breaks 7.6 Sm–O (2.35 to 2.39 Å) and 3.8 Rb–O (2.92 Å) bonds per nm², for the two new faces together.", "The band edges leave out the 4f levels of Sm, which may really lie in the gap and set the ionisation energy or the affinity.", "The slab is bare and stoichiometric. A learned potential (PET-OMat) chose its cut and starting positions, from which r²SCAN relaxed it, with its middle held. A reconstruction may have been missed.", "The remaining notes are on the crystal's structure and ground state.", "Sm is calculated as trivalent, with its 4f electrons held in the core, so their moment and levels are left out. Its PAW file is pslibrary's, regenerated with an added f projector that was set by agreement with VASP.", "Sm's empty 4f level may really lie below the conduction band, and narrow the gap.", "The gap in r²SCAN is usually too narrow, unless a real 4f level lies inside it."], "caution": "Some of these results are doubtful; see the notes after them.", "structure": {"cell": {"a": 8.803, "b": 9.589, "c": 7.154, "beta": 111.08}, "sites": [["Rb", "4e", 0, 0.1159, 0.25], ["Sm", "4e", 0, 0.5982, 0.25], ["C", "8f", 0.2279, 0.3786, 0.2531], ["O", "8f", 0.0865, 0.3829, 0.107], ["O", "8f", 0.1738, 0.2212, 0.73], ["O", "8f", 0.2407, 0.0212, 0.6198]], "relaxed_in": "r²SCAN", "starting_structure": "a calculated one from the Materials Project", "slab": {"atoms": 60, "thickness_A": 16.0, "surface_cell": {"a": 6.51, "b": 8.42, "gamma": 105.8}}}, "values": {"surface_energy_J_per_m2": 0.65, "ionisation_energy_eV": 6.03, "electron_affinity_eV": 1.19, "ionisation_energy_hse06_eV": 6.9, "electron_affinity_hse06_eV": 0.79, "gap_at_face_eV": 4.73, "filled_surface_states_above_valence_top_eV": 0.11, "tensile_surface_stress_averaged_over_directions_N_per_m": 0.9, "outer_atoms_move_out_from_slab_middle_A": {"O": {"least": 0.18, "greatest": 0.3}, "Sm": -0.17, "C": 0.25}}, "ground_state": {"method": "r²SCAN", "program": "our DFT code", "energy_above_hull_meV_per_atom": 0, "magnetic_order_without_4f_moments": "none"}, "notes_on_the_results": {"notes": ["Another cut of this face, which the learned potential puts about as low or lower, wasn't calculated to the end or failed a check."]}, "run_times": {"this_property": ["The learned potential PET-OMat, first guess at the structure, which DFT may not use (20 atoms): 11 s on 4 vCPUs (AMD EPYC).", "The learned potential PET-OMat, screening and relaxations of candidate slabs, 3 runs (at most 128 atoms): from 3.1 min (1 face) to 16 min (13 faces) on 16 vCPUs (AMD EPYC), summing to 24 min.", "Our DFT code, r²SCAN relaxation in a fixed cell, 7 runs (cell with vacuum): from 20 s (40 atoms, 9 k-points, 6 steps) to 2.1 min (40 atoms, 6 k-points, 20 steps) on 16 vCPUs (Intel Xeon), summing to 5.7 min.", "Our DFT code, r²SCAN single point, 7 runs (cell with vacuum): from 14 s (40 atoms, 12 k-points) to 49 s (60 atoms, 12 k-points) on 16 vCPUs (Intel Xeon), summing to 3.2 min.", "Our DFT code, r²SCAN single point, 6 runs: from 13 s (20 atoms, 48 k-points) to 50 s (40 atoms, 4 k-points, cell with vacuum) on 4 vCPUs (Intel Xeon), summing to 3.2 min.", "Our DFT code, r²SCAN single point with band energies, 3 runs (60 atoms, bands at 20 k-points, cell with vacuum): from 50 s (12 k-points) to 64 s (16 k-points) on 16 vCPUs (Intel Xeon), summing to 2.8 min.", "Our DFT code, r²SCAN single point with band energies, 2 runs (20 atoms, bands at 1 k-point): 17 s (18 k-points) and 23 s (45 k-points) on 4 vCPUs (Intel Xeon).", "Our DFT code, HSE06 single point with band energies (20 atoms, 18 k-points, bands at 1 k-point): 49 s on 16 vCPUs (Intel Xeon).", "Our DFT code, HSE06 single point, 3 runs (40 atoms, 4 k-points, cell with vacuum): 7.0 to 12 min each on 16 vCPUs (Intel Xeon), summing to 29 min.", "Together these used 18 vCPU-hours.", "These runs were for 4 cuts of its faces together."]}}